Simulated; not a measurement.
{"formula": "CuAlSeS", "space_group": "Cc", "property": "relaxed structure and formation energy", "method": {"name": "r²SCAN", "program": "dft", "known_error": "On compounds other than oxides and halides in our tests, it missed measured formation enthalpies by 0.06 eV per atom and volumes by 1.6% on average. Its competing phases and elements may have used any of our builds. Put on one zero, their energies agreed within 0.13 meV per atom in nine of ten, but about one magnetic run in fifty ended in another state."}, "notes": ["A learned potential took the relaxation's first steps, and DFT finished it. No distortion of lower symmetry was looked for, except any that an order of spins or orbitals brings, so the crystal may be unstable against one.", "The hull is built from a list of measured and predicted phases of these elements, in the same method. Most of those were relaxed by a learned potential and then loosely by DFT, which in a few left the potential's cell as it was.", "In our tests the cohesive energies of 22 transition metals missed by 0.4 eV per atom on average, and a compound carries its elements' errors in proportion.", "The formation energy is relative to fcc Cu, fcc Al, trigonal Se and orthorhombic S₈.", "r²SCAN puts Cu's and Ag's filled d levels too high, so such a compound's gap is typically 0.6 to 1.1 eV too narrow, and can close."], "structure": {"cell": {"a": 7.699, "b": 7.698, "c": 6.584, "beta": 125.29}, "sites": [["Cu", "4a", 0, 0.1403, 0], ["Al", "4a", 0.0209, 0.3812, 0.5003], ["Se", "4a", 0.1401, 0.1245, 0.7501], ["S", "4a", 0.1361, 0.3801, 0.2506]], "relaxed_in": "r²SCAN", "before_relaxation": {"source": "a calculated one from the Open Quantum Materials Database", "space_group": "Cc", "cell": {"a": 7.752, "b": 7.749, "c": 6.628, "beta": 125.33}, "sites": [["Cu", "4a", 0, 0.1384, 0], ["Al", "4a", 0.0219, 0.3818, 0.4997], ["Se", "4a", 0.1401, 0.1244, 0.7502], ["S", "4a", 0.1366, 0.3792, 0.2497]]}}, "values": {"formation_energy_eV_per_atom": -0.857, "energy_above_hull_meV_per_atom": 5, "cohesive_energy_eV_per_atom": 4.1, "band_gap_eV": 1.88, "gap_is_direct": true, "least_direct_gap_eV": 1.88, "density_g_per_cm3": 4.2, "volume_Å3_per_atom": 19.91, "magnetic_order": "none", "dimensions_of_bonding": 3, "is_polar": true, "nearest_neighbours_Å": {"Al–S": 2.27, "Cu–S": 2.29, "Al–Se": 2.39}, "neighbours": {"Cu": "2 S at 2.29 Å and 2 Se at 2.44 Å [CuS₂Se₂ tetrahedron, angles 103 to 116°]", "Al": "2 S at 2.27 and 2.28 Å and 2 Se at 2.39 Å [AlS₂Se₂ tetrahedron]", "Se": "2 Al at 2.39 Å and 2 Cu at 2.44 Å", "S": "2 Al at 2.27 and 2.28 Å and 2 Cu at 2.29 Å"}, "shortest_distances_of_other_pairs_Å": {"Cu–Al": 3.69, "Cu–Cu": 3.72, "Al–Al": 3.77}, "lowest_mixture_of_other_formulas": [{"formula": "CuAlS2", "space_group": "I-42d", "share_of_atoms": 0.5, "formation_energy_eV_per_atom": -0.971, "structure_is_from": "the Materials Project"}, {"formula": "CuAlSe2", "space_group": "I-42d", "share_of_atoms": 0.5, "formation_energy_eV_per_atom": -0.753, "structure_is_from": "the Materials Project"}], "energy_above_that_mixture_meV_per_atom": 5}, "notes_on_the_results": {"notes": ["Through its 2 Se and 2 S, Cu shares corners with 4 Cu (Cu–S/Se–Cu 108 to 109°) and 8 Al. Through its 2 Se and 2 S, Al shares corners with 8 Cu and 4 Al (Al–S/Se–Al 109 to 112°).", "Another structure of this formula, one from the Materials Project in space group I2_12_12_1, lies 4 meV per atom above the crystal, which counts as a tie, and has nearly the same volume.", "No moments survive from a start with parallel spins.", "The band gap is direct, at Γ."]}, "run_times": {"relaxation_and_ground_state": ["The learned potential PET-MAD, first guess at the structure, which DFT may not use (8 atoms): 12 s on 4 vCPUs (AMD EPYC).", "r²SCAN single point, 2 runs (8 atoms): 11 s (60 k-points, spin-polarised) and 17 s (245 k-points) on 4 vCPUs (AMD EPYC).", "r²SCAN relaxation (8 atoms, 60 k-points, 5 steps): 13 s on 4 vCPUs (AMD EPYC).", "r²SCAN single point with band energies, 2 runs (8 atoms, 60 k-points): 7 s (bands at 5 k-points) and 20 s (bands at 129 k-points) on 4 vCPUs (AMD EPYC).", "Together these used 5.3 vCPU-minutes."]}}